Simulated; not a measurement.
{"formula": "Ba6Au3O", "space_group": "Cmc2_1", "property": "Mössbauer parameters", "of": {"nucleus": "197Au"}, "method": {"name": "r²SCAN", "program": "dft", "known_error": "Those of linear gold(I) were 11 to 38% too small, and those of square-planar gold(III) up to 1.9 mm/s off, most of all where the measured one is near zero."}, "notes": ["Spin–orbit coupling is left out, which can move the gradients at and beside Au. In our tests it moved some heavy elements' by next to nothing, and Bi's in Bi₂Se₃ by over half.", "Where the asymmetry is near 1, the signs and Vzz's axis say little.", "The line was fitted to shifts from −1.47 to +2.45 mm/s, so one outside that range may be further off."], "structure": {"cell": {"a": 12.76, "b": 16.092, "c": 7.707}, "sites": [["Ba", "4a", 0, 0.0521, 0], ["Ba", "4a", 0, 0.2161, 0.4264], ["Ba", "8b", 0.1536, 0.2673, 0.952], ["Ba", "8b", 0.1652, 0.4769, 0.4392], ["Au", "4a", 0, 0.3931, 0.7184], ["Au", "8b", 0.1722, 0.1036, 0.6595], ["O", "4a", 0, 0.2005, 0.0988]], "relaxed_in": "r²SCAN", "starting_structure": "a calculated one from the Alexandria database"}, "values": {"sites": {"Au1": {"isomer_shift_mm_per_s": null, "quadrupole_splitting_mm_per_s": 1.24, "Vzz_1e21_V_per_m2": 10.2, "asymmetry": 0.97}, "Au2": {"isomer_shift_mm_per_s": null, "quadrupole_splitting_mm_per_s": 1.37, "Vzz_1e21_V_per_m2": 11.6, "asymmetry": 0.87, "Vzz_axis": "at 38° to its shortest bond (to Ba)"}}}, "ground_state": {"method": "r²SCAN", "program": "dft", "energy_above_hull_meV_per_atom": 19, "magnetic_order": "none"}, "notes_on_the_results": {"notes": ["The parameters are for atoms at rest. Velocities are for the γ ray of 77.3 keV. The splitting has the sign of eQVzz, for the ground level's tabulated quadrupole moment Q of +547 mb (Stone, IAEA, INDC(NDS)-0833, 2021). A site's number counts its element's sites in the structure's order.", "At Au1 the isomer shift comes out as +7.74 mm/s.", "At Au1 the asymmetry is so near 1 that the quadrupole splitting and Vzz have no sign.", "At Au2 the isomer shift comes out as +7.66 mm/s.", "By Löwdin's projections in the DFT code, Au1's d orbitals hold 9.70 electrons, and dxy + dx²−y² − (dxz + dyz)/2 − dz² is +0.01, with z along the axis of Vzz; Au2's d orbitals hold 9.72 electrons, and dxy + dx²−y² − (dxz + dyz)/2 − dz² is +0.01, with z along the axis of Vzz. These counts move charge from anions to cations, so they compare only between sites with like neighbours, and to about 0.03 electron. A positive imbalance makes Vzz more positive, but uneven p orbitals, which aren't counted, often outweigh it.", "The isomer shift is against a source in Pt, from the density at the nucleus by a straight line that is fitted to the measured shifts of 12 sites. It misses those by nearly a fifth of their range, so the shift isn't given as a value."]}, "run_times": {"this_property": ["r²SCAN single point with electric field gradients (20 atoms, 250 k-points): 3.3 min on 4 vCPUs (Intel Xeon).", "r²SCAN single point with electric field gradients on a coarser k-mesh as a check (20 atoms, 120 k-points): 92 s on 4 vCPUs (Intel Xeon).", "r²SCAN single point (20 atoms, 120 k-points): 45 s on 16 vCPUs (AMD EPYC).", "Together these used 31 vCPU-minutes."]}}